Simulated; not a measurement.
{"formula": "BaYCo4P4", "space_group": "P4/mmm", "property": "electric field gradients and quadrupole couplings", "method": {"name": "r²SCAN", "program": "dft", "known_error": "In our tests on 74 crystals, none a known magnet or with a U, 83 quadrupole couplings lay typically 10% from the measured ones, but small ones can be far off, and in four salts with nearly degenerate d orbitals Fe's Mössbauer splittings were mostly 1.6 to 3 times too large."}, "notes": ["The gradients are for atoms at rest. Vzz is the tensor's principal value of largest size. A coupling is the size of eQVzz/h, for the isotope's tabulated quadrupole moment Q (Stone, IAEA, INDC(NDS)-0833, 2021). A site's number counts its element's sites in the structure's order.", "The gradients are those of the magnetic state, whose order, uneven filling of the orbitals or slight distortion can give a site a gradient or an asymmetry that the structure's symmetry forbids. Where it makes a site's atoms differ, the largest is given. An NQR line leaves out the hyperfine field of that order, which would split it.", "The remaining notes are on the crystal's structure and ground state.", "r²SCAN puts the magnetic metals Cr, Fe and Co too low in energy beside many of their compounds, so one that has been made can seem unstable, most of all where that element is among its competing phases.", "r²SCAN can give a metal moments that are too large, or that the real one lacks, and can choose the wrong order."], "caution": "Some of these results are doubtful; see the notes after them.", "values": {"sites": {"Ba": {"Vzz_1e21_V_per_m2": -10.1, "asymmetry": 0.0, "isotope": "137Ba", "quadrupole_coupling_size_MHz": 57.5, "highest_NQR_line_MHz": 28.8}, "Y": {"Vzz_1e21_V_per_m2": -1.64, "asymmetry": 0.0}, "Co": {"Vzz_1e21_V_per_m2": -1.85, "asymmetry": 0.85, "Vzz_axis": "along c", "isotope": "59Co", "quadrupole_coupling_size_MHz": 18.8, "highest_NQR_line_MHz": 3.72}, "P1": {"Vzz_1e21_V_per_m2": 5.69, "asymmetry": 0.0}, "P2": {"Vzz_1e21_V_per_m2": 0.17, "asymmetry": 0.0}}}, "structure": {"cell": {"a": 3.825, "c": 10.856}, "sites": [["Ba", "1a", 0, 0, 0], ["Y", "1d", 0.5, 0.5, 0.5], ["Co", "4i", 0, 0.5, 0.2841], ["P", "2g", 0, 0, 0.3842], ["P", "2h", 0.5, 0.5, 0.1809]], "relaxed_in": "r²SCAN", "starting_structure": "a calculated one, made by putting other elements into a structure from the Materials Project or the Crystallography Open Database and relaxing it with the learned potential PET-OMat"}, "ground_state": {"method": "r²SCAN", "program": "dft", "energy_above_hull_meV_per_atom": 15, "magnetic_order": "ferromagnetic", "kind_of_order_is_decided_in_this_method": false}, "notes_on_the_results": {"notes": ["By Löwdin's projections, Co's d orbitals hold 7.99 electrons, and dxy + dx²−y² − (dxz + dyz)/2 − dz² is −0.17, with z along the axis of Vzz. These counts move charge from anions to cations, so they compare only between sites with like neighbours, and to about 0.03 electron. A positive imbalance makes Vzz more positive, but uneven p orbitals, which aren't counted, often outweigh it.", "At Ba, Y, P1 and P2, a coarser mesh of k-points may change the gradient by up to a quarter, or by 0.04 × 10²¹ V/m² where it is small.", "Where the asymmetry is near 1, Vzz's sign and axis say little.", "The remaining notes are on the crystal's structure and ground state.", "The magnetic order is undecided, since the lowest states are too close to rank with confidence."]}, "run_times": {"this_property": ["r²SCAN single point with electric field gradients, 2 runs (10 atoms, spin-polarised): 44 s (1,152 k-points) and 62 s (2,420 k-points) on 16 vCPUs (AMD EPYC).", "r²SCAN single point (10 atoms, 800 k-points, spin-polarised): 30 s on 16 vCPUs (AMD EPYC).", "Together these used 36 vCPU-minutes."]}}